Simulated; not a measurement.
{"formula": "MgCoTeO6", "space_group": "P-31c", "property": "electric field gradients and quadrupole couplings", "method": {"name": "r²SCAN+U (U = 2.3 eV on Co)", "program": "dft", "known_error": "In our tests on 74 crystals, none a known magnet or with a U, 83 quadrupole couplings lay typically 10% from the measured ones, but small ones can be far off, and in four salts with nearly degenerate d orbitals Fe's Mössbauer splittings were mostly 1.6 to 3 times too large."}, "notes": ["The gradients are for atoms at rest. Vzz is the tensor's principal value of largest size. A coupling is the size of eQVzz/h, for the isotope's tabulated quadrupole moment Q (Stone, IAEA, INDC(NDS)-0833, 2021).", "Spin–orbit coupling is left out, which can move the gradients at and beside Te. In our tests it moved some heavy elements' by next to nothing, and Bi's in Bi₂Se₃ by over half.", "The gradients are those of the magnetic state, whose order, uneven filling of the orbitals or slight distortion can give a site a gradient or an asymmetry that the structure's symmetry forbids. Where it makes a site's atoms differ, the largest is given. An NQR line leaves out the hyperfine field of that order, which would split it.", "The remaining notes are on the crystal's structure and ground state.", "In our tests on oxides, the gap in r²SCAN with a U missed measured ones by 0.5 eV on average, and was about as often too wide as too narrow.", "r²SCAN+U can choose the wrong magnetic order, or give one to a crystal that really has none."], "caution": "The crystal's structure or ground state is in some doubt; see the notes after the results.", "values": {"sites": {"Mg": {"Vzz_1e21_V_per_m2": -0.3, "asymmetry": 0.01, "isotope": "25Mg", "quadrupole_coupling_size_MHz": 1.42, "highest_NQR_line_MHz": 0.427}, "Co": {"Vzz_1e21_V_per_m2": 13.6, "asymmetry": 0.01, "Vzz_axis": "along c", "isotope": "59Co", "quadrupole_coupling_size_MHz": 138, "highest_NQR_line_MHz": 29.6}, "Te": {"Vzz_1e21_V_per_m2": 5.27, "asymmetry": 0.0}, "O": {"Vzz_1e21_V_per_m2": -12.4, "asymmetry": 0.49, "isotope": "17O", "quadrupole_coupling_size_MHz": 7.66, "highest_NQR_line_MHz": 2.2}}}, "structure": {"cell": {"a": 4.929, "c": 9.02}, "sites": [["Mg", "2b", 0, 0, 0], ["Co", "2c", "1/3", "2/3", 0.25], ["Te", "2d", "2/3", "1/3", 0.25], ["O", "12i", 0.0084, 0.3584, 0.1358]], "relaxed_in": "r²SCAN+U (U = 2.3 eV on Co)", "starting_structure": "a calculated one from the Alexandria database"}, "ground_state": {"method": "r²SCAN+U", "program": "dft", "energy_above_hull_meV_per_atom": 46, "magnetic_order": "antiferromagnetic"}, "notes_on_the_results": {"notes": ["By Löwdin's projections, Co's d orbitals hold 7.05 electrons, and dxy + dx²−y² − (dxz + dyz)/2 − dz² is +0.43, with z along the axis of Vzz. These counts move charge from anions to cations, so they compare only between sites with like neighbours, and to about 0.03 electron. A positive imbalance makes Vzz more positive, but uneven p orbitals, which aren't counted, often outweigh it.", "The remaining notes are on the crystal's structure and ground state.", "The electrons with a U may settle in several states, and this is the lowest that a search found in this cell."]}, "run_times": {"this_property": ["r²SCAN+U single point with electric field gradients (36 atoms, 128 k-points, spin-polarised): 44 s on 16 vCPUs (AMD EPYC).", "r²SCAN+U single point (36 atoms, 128 k-points, spin-polarised): 73 s on 16 vCPUs (AMD EPYC).", "Together these used 31 vCPU-minutes."]}}